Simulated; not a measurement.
{"formula": "ScCu2", "space_group": "I4/mmm", "property": "relaxed structure and ground state", "method": {"name": "PBEsol", "program": "dft", "in_general": "The crystal is relaxed with density functional theory in a plane-wave PAW code, using PBEsol, a GGA functional, with spin. DFT starts from a learned potential's guess (PET-MAD or PET-OMat) where that lies near the starting structure, and from the starting structure too where the guess goes far. A few collinear magnetic orders are tried wherever a moment survives, and the relaxation keeps the starting symmetry unless such an order lowers it. All this is at 0 K, for perfectly ordered crystals, without zero-point energy, spin–orbit coupling, a Hubbard U or long-range dispersion forces."}, "structure": {"cell": {"a": 3.251, "c": 8.242}, "sites": [["Sc", "2a", 0, 0, 0], ["Cu", "4e", 0, 0, 0.3258]], "relaxed_in": "PBEsol", "starting_structure": "a calculated one from the Materials Project", "before_relaxation": {"space_group": "I4/mmm", "cell": {"a": 3.276, "c": 8.326}, "sites": [["Sc", "2a", 0, 0, 0], ["Cu", "4e", 0, 0, 0.3262]]}}, "values": {"volume_Å3_per_atom": 14.52, "density_g_per_cm3": 6.56, "formation_energy_eV_per_atom": -0.254, "band_gap_eV": 0.0, "magnetic_order": "none"}, "notes_on_the_results": {"notes": ["Relaxed ScCu₂: space group I4/mmm, 3 atoms in the primitive cell, 14.52 Å³ per atom, 6.56 g/cm³", "Neighbours: Sc has 10 Cu (2 at 2.69 and 8 at 2.71 Å) and 4 Sc at 3.25 Å. Cu has 5 Cu (4 at 2.62 and 1 at 2.87 Å) and 5 Sc (1 at 2.69 and 4 at 2.71 Å).", "Formation energy: −0.254 eV per atom, from hcp Sc (space group P6_3/mmc) and fcc Cu (space group Fm-3m).", "Magnetism: no moments. No lower state came from starting with parallel spins.", "Band gap (PBEsol): none, so it is a metal. The density of states at the Fermi level, averaged over about 0.1 eV, is 0.39 per eV per atom."]}, "run_times": {"this_calculation": ["PBEsol single point, 4 runs (3 atoms): from 3 s (200 k-points, spin-polarised) to 4 s (864 k-points, spin-polarised, light settings) on 4 vCPUs (AMD EPYC), summing to 13 s.", "PBEsol relaxation, 2 runs (3 atoms): 5 s (864 k-points, 6 steps) and 9 s (4,800 k-points, 4 steps) on 4 vCPUs (AMD EPYC).", "PBEsol single point with band energies (3 atoms, 972 k-points, bands at 387 k-points): 5 s on 4 vCPUs (AMD EPYC).", "Together these used 2.1 vCPU-minutes."]}}